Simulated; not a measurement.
{"formula": "Sr3Al3NbSi2O14", "space_group": "P321", "property": "band gap", "method": {"name": "HSE06, without phonons or spin–orbit coupling, but for the values that name the coupling", "program": "dft", "known_error": "In our tests on 35 oxides of early transition metals to which it gave over 4 eV, HSE06's gap was always wider than the measured one, mostly an edge of absorption, by 1.0 eV on average."}, "values": {"band_gap_eV": 5.65, "gap_type": "indirect, but nearly direct", "valence_top_at": "K", "conduction_bottom_at": "Γ", "least_direct_gap_eV": 5.68, "least_direct_gap_at": "M", "band_gap_with_spin_orbit_eV": 5.64}, "structure": {"cell": {"a": 8.229, "c": 5.009}, "sites": [["Sr", "3e", 0.426, 0, 0], ["Al", "3f", 0.7421, 0, 0.5], ["Nb", "1a", 0, 0, 0], ["Si", "2d", "1/3", "2/3", 0.4708], ["O", "2d", "1/3", "2/3", 0.7896], ["O", "6g", 0.1026, 0.2231, 0.7632], ["O", "6g", 0.1649, 0.6938, 0.3412]], "relaxed_in": "r²SCAN", "starting_structure": "a calculated one from the Materials Cloud three-dimensional crystals database, as copied in the data set Massive Atomic Diversity"}, "ground_state": {"method": "r²SCAN", "program": "dft", "energy_above_hull_meV_per_atom": 0, "band_gap_eV": 4.52, "magnetic_order": "none"}, "notes_on_the_results": {"notes": ["The gap with spin–orbit coupling is HSE06's, less the 0.01 eV that the coupling takes from the gap in r²SCAN on this structure."]}, "run_times": {"this_property": ["HSE06 single point with band energies (23 atoms, 36 k-points, bands at 5 k-points): 76 s on 16 vCPUs (AMD EPYC).", "r²SCAN+SOC single point with band energies (23 atoms, 36 k-points, with a search for the band edges): 3.6 min on 16 vCPUs (AMD EPYC).", "Together these used 77 vCPU-minutes.", "Of these, the runs added for a study of the band edges with spin–orbit coupling used 57 vCPU-minutes."]}}